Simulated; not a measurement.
{"title": "Co-reactant's ligand exchange, on hydroxylated hexagonal La₂O₃(0001), with 10.0 OH per nm²: first AlMe₃ monomer binds at O–H and loses Me as CH₄; and in this step H₂O replaces the grafted group's Me with OH, releasing CH₄", "sort": "co-reactant's ligand exchange", "process": "Steps of this sort occur in a co-reactant's half-cycle of atomic layer deposition. These molecules and this surface are one of many combinations that were calculated for comparison, and need not be a working process.", "equation": "O–AlMe₂* + H₂O → O–AlMe(OH)* + CH₄", "notation": "A star marks what is bound to the surface. The atoms before a grafted atom count the surface's hydrogens that its ligands have taken, and it may be bonded to more. Me is methyl.", "surface": "hydroxylated hexagonal La₂O₃(0001), with 10.0 OH per nm², carrying the product of O–H* + AlMe₃ → O–AlMe₂* + CH₄. Its Al atom is bonded to one O and one OH of the face's own", "molecules": ["AlMe₃, trimethylaluminium (TMA)", "H₂O, water", "CH₄, methane"], "series": [{"series": "on several surfaces: first AlMe₃ monomer binds at X–H and loses Me as CH₄; and in this step H₂O replaces the grafted group's Me with OH, releasing CH₄", "what_changes": "the surface", "here": "hydroxylated hexagonal La₂O₃(0001), with 10.0 OH per nm²"}, {"series": "on hydroxylated hexagonal La₂O₃(0001), with 10.0 OH per nm²: first AlL₃ binds at O–H and loses L as HL; and in this step H₂O replaces the grafted group's L with OH, releasing HL", "what_changes": "the ligand L", "here": "Me"}, {"series": "on hydroxylated hexagonal La₂O₃(0001), with 10.0 OH per nm²: first a precursor of Al binds at O–H and loses Me as CH₄; and in this step H₂O replaces the grafted group's Me with OH, releasing CH₄", "what_changes": "the rest of the precursor", "here": "AlMe₃ monomer"}], "method": {"slab": "The slab was cut from the bulk crystal, with 2 layers of five planes, of which the lowest is held. Water was split on it, at places that were sought with the learned potential PET-MAD and ranked in r²SCAN+rVV10. Its top layer is an oxyhydroxide, with one OH in twelve buried. Its back is bare and relaxed. The cell has r²SCAN+rVV10's own lattice constants. The ending has many forms. This is the lowest that a search found in this cell, and an adsorbate may bring about a lower one. For this record DFT relaxed all but the 45 held atoms of the slab's 116 (AlLa₃₆C₂H₁₇O₆₀), in a periodic cell of 11.79 by 11.79 Å at 120° (1.20 nm²) that is 27.5 Å high.", "dft": "Plane-wave PAW DFT in our DFT code, with a cutoff of 540 eV (around which the plane waves fade out), the Γ point alone, Gaussian smearing of 0.01 eV and a dipole correction. Each gas is one molecule in a box, at the same cutoff. Structures were converged on r²SCAN+rVV10's own forces, to 0.03 eV/Å unless a doubt says otherwise, by our optimiser, in which a learned potential only chooses the next point. Each energy is then a single point with a search for lower electronic states, magnetic ones included. The values in HSE06-D3(BJ), rev-vdW-DF2, RPBE and ωB97M-V are such single points on r²SCAN+rVV10's structures, and not those methods' own minima or saddles. RPBE has no dispersion term, so can put a state that dispersion binds, as it does a large adsorbed molecule, far too high.", "search": "Paths were searched with the potential PET-MAD (PET-MAD-S 1.6, learned from r²SCAN without spin), with D3(BJ) added. From 8 choices of reacting atoms it relaxed 224 poses with the bonds half made, tried to climb from 32 of them to saddles, and drove the bonds from 20 other starts, and found 39 paths, repeats included. The choices were of these sorts: at the grafted Al, with the molecule's hydrogen going straight to the Me; at the grafted Al, with the molecule's proton passed on by an OH bonded to three La; at the grafted Al, with the molecule's proton passed on by an OH bonded to one Al and two La. A second learned potential made 187 further searches for saddles and relaxed 200 poses of the adsorbed gas. 9 of the lowest paths were then tried in DFT. The record gives one that runs downhill from the gas if there is one, and otherwise the lowest, preferring those without side reactions. Each saddle has a negative curvature in DFT, and was followed down on both sides. A lower path, or another reaction altogether, may exist. Any barrier between the gas and the path's start wasn't searched for in DFT.", "zero_point_terms": "They are harmonic, from the vibrations of 17 atoms at and around the reacting bonds, with all the others held. Each is for r²SCAN+rVV10's own states, and needn't suit a method whose value is between others.", "warnings": "The optimiser's points go through the program's interface for dynamics, which can warn of a trajectory's energy whenever the search jumps to an unrelated structure. A real change of electronic state at a given structure shows against its single point, and is then listed as a doubt."}, "known_errors": ["This sort of step missed our check against measurements. Against 4 measured apparent activation energies, of silanes with silica's OH and of water with Al–CH₃, with zero-point terms added, r²SCAN+rVV10 was off by 0.27 eV on average (31% of their mean size), and too low in 2. On the same structures the error was 0.26 eV (30%) in HSE06-D3(BJ), 0.28 eV (33%) in rev-vdW-DF2, 0.48 eV (56%) in RPBE. Of 5 differences over 0.3 eV between those cases, r²SCAN+rVV10 had the right sign in 3, and was off by 0.45 eV (55%) on average. One reference was measured in supercritical CO₂, and one is our slope through two measured rates. No barrier of a metal precursor, or on a nitride, was checked. As a rough test of energies, one molecule's ligand exchanges in r²SCAN+rVV10 released this share of a whole cycle's measured heat, which includes the film's condensation: 72% for Al₂O₃.", "In 97 random steps of this kind, searched with one potential, a second search with twice the tries found a path more than 0.1 eV lower, or one with no barrier, in 16, where barriers averaged 0.9 eV. Three slower ones hadn't ended, and neither search can find a mechanism that wasn't among its routes.", "On our structures, mostly of non-metals, VASP's single points repeated 133 of r²SCAN+rVV10's barriers to 0.008 eV on average (1% of their mean size), and 159 reaction energies to 0.012 eV (1%). A finer k-mesh moved such values by under 0.01 eV on average (under 1%), and by 0.17 eV at most.", "Energies are electronic ones, extrapolated to no smearing, with no zero-point, thermal or entropy terms and no spin–orbit coupling. They hold for this slab and coverage, and the slab's size wasn't varied for this case."], "doubts": ["Some of these results are doubtful; see the notes after them."], "reacting_bonds": {"site_and_mechanism": "at the grafted Al, with the molecule's proton passed on by an OH bonded to one Al and two La", "bonds_to_form": ["Al108–O117", "H118–O93", "H96–C113"], "bonds_to_break": ["O117–H118", "O93–H96", "Al108–C113"]}, "outcome": "Two saddles were found on the path.", "values": [{"quantity": "barrier", "definition": "The energy of saddle 2 less that of the adsorbed complex. It's the path's largest rise from a minimum to a later saddle. The path itself starts 0.41 eV above the latter, and no barrier between those two was calculated.", "eV": {"r²SCAN+rVV10": 1.13, "HSE06-D3(BJ)": 1.24, "rev-vdW-DF2": 1.15, "RPBE": 1.2, "ωB97M-V": 1.19}, "agreement": "The slab's 4 methods with dispersion span 0.11 eV, or 10% of r²SCAN+rVV10's value.", "zero_point_term_to_add_eV": {"r²SCAN+rVV10": -0.1}}, {"quantity": "saddle's energy from the gas", "definition": "The energy of saddle 2 less that of the reactants apart. It's negative where the saddle lies below the gas's level.", "eV": {"r²SCAN+rVV10": 0.07, "HSE06-D3(BJ)": 0.22, "rev-vdW-DF2": 0.22, "RPBE": 0.82, "ωB97M-V": 0.22}, "agreement": "The slab's 4 methods with dispersion agree on the sign, and span 0.15 eV. RPBE, without dispersion, has the same sign as r²SCAN+rVV10.", "zero_point_term_to_add_eV": {"r²SCAN+rVV10": 0.01}}, {"quantity": "reverse barrier", "definition": "The energy of saddle 2 less that of the path's end. It's the largest such rise on the way back from the path's end.", "eV": {"r²SCAN+rVV10": 1.97, "HSE06-D3(BJ)": 1.95, "rev-vdW-DF2": 2.0, "RPBE": 2.3, "ωB97M-V": 1.99}, "agreement": "The slab's 4 methods with dispersion span 0.05 eV, or 3% of r²SCAN+rVV10's value.", "zero_point_term_to_add_eV": {"r²SCAN+rVV10": -0.06}}, {"quantity": "adsorption energy", "definition": "The energy of the adsorbed complex less that of the reactants apart. It's negative where the gas binds. The value includes a change of the surface's own, in which La80–O88 and La81–O102 parted. Only places near the reacting sites were searched.", "eV": {"r²SCAN+rVV10": -1.06, "HSE06-D3(BJ)": -1.03, "rev-vdW-DF2": -0.92, "RPBE": -0.38, "ωB97M-V": -0.96}, "agreement": "The slab's 4 methods with dispersion agree on the sign, and span 0.14 eV, or 13% of r²SCAN+rVV10's value. RPBE, without dispersion, has the same sign as r²SCAN+rVV10.", "zero_point_term_to_add_eV": {"r²SCAN+rVV10": 0.11}}, {"quantity": "reaction energy", "definition": "The energy of the products apart less that of the reactants apart. It's negative where the step releases energy. The surface after was relaxed from this path's end, and may not be in its lowest form.", "eV": {"r²SCAN+rVV10": -1.73, "HSE06-D3(BJ)": -1.54, "rev-vdW-DF2": -1.65, "RPBE": -1.59, "ωB97M-V": -1.6}, "agreement": "The slab's 4 methods with dispersion agree on the sign, and span 0.19 eV, or 11% of r²SCAN+rVV10's value. RPBE, without dispersion, has the same sign as r²SCAN+rVV10.", "zero_point_term_to_add_eV": {"r²SCAN+rVV10": 0.03}}, {"quantity": "reaction energy to the lowest product found", "definition": "The same equation's energy, to the lowest product of a separate search over sites and conformers, which a learned potential proposed and DFT relaxed. No path to that product was calculated. This case's series take this value. Its route or site, before it relaxed: at the grafted Al, with the molecule's hydrogen going straight to the Me. In it Al108 is bonded to O86, O117, O93 and C109; O117 is bonded to H119, Al108 and La81.", "eV": {"r²SCAN+rVV10": -1.98, "HSE06-D3(BJ)": -1.82, "rev-vdW-DF2": -1.89, "RPBE": -1.84, "ωB97M-V": -1.92}, "agreement": "The slab's 4 methods with dispersion agree on the sign, and span 0.16 eV, or 8% of r²SCAN+rVV10's value. RPBE, without dispersion, has the same sign as r²SCAN+rVV10."}, {"quantity": "reaction energy before anything leaves", "definition": "The energy of the path's end less that of the reactants apart.", "eV": {"r²SCAN+rVV10": -1.9, "HSE06-D3(BJ)": -1.74, "rev-vdW-DF2": -1.78, "RPBE": -1.49, "ωB97M-V": -1.77}, "agreement": "The slab's 4 methods with dispersion agree on the sign, and span 0.16 eV, or 8% of r²SCAN+rVV10's value. RPBE, without dispersion, has the same sign as r²SCAN+rVV10.", "zero_point_term_to_add_eV": {"r²SCAN+rVV10": 0.07}}, {"quantity": "desorption energy of what leaves", "definition": "The energy of the products apart less that of the path's end. It includes the surface's relaxation afterwards, and no barrier to it was searched for.", "eV": {"r²SCAN+rVV10": 0.17, "HSE06-D3(BJ)": 0.2, "rev-vdW-DF2": 0.13, "RPBE": -0.1, "ωB97M-V": 0.17}, "agreement": "The slab's 4 methods with dispersion agree on the sign, and span 0.07 eV, or 41% of r²SCAN+rVV10's value. RPBE, without dispersion, has the opposite sign to r²SCAN+rVV10.", "zero_point_term_to_add_eV": {"r²SCAN+rVV10": -0.03}}], "rate_constants": {"about": "log₁₀ of rates in s⁻¹ over one saddle at one site, by harmonic transition-state theory. Each takes its method's energies, and r²SCAN+rVV10's quantum vibrations of the atoms that the zero-point terms cover, with those under 50 cm⁻¹ raised to that. The spread is that of the methods with dispersion. It isn't the whole error, since tunnelling, other paths, anharmonic motion and the other atoms' entropy are left out. None is given where a barrier is too low for the theory, or from a molecule that the method binds by under 3kT. They haven't been checked against measurements, and aren't rates of growth or etching.", "tables": [{"of": "From the gas over saddle 2. It's for a free site and an ideal gas at 1 Torr, and holds while adsorbed molecules mostly desorb again. None is given where they would mostly fill the site.", "rates": [{"celsius": 200, "log10_per_second": {"r²SCAN+rVV10": 1.2, "HSE06-D3(BJ)": -0.4, "rev-vdW-DF2": -0.4, "RPBE": -6.8, "ωB97M-V": -0.5}, "spread_in_decades": 1.7}, {"celsius": 300, "log10_per_second": {"r²SCAN+rVV10": 1.3, "HSE06-D3(BJ)": 0.0, "rev-vdW-DF2": 0.0, "RPBE": -5.3, "ωB97M-V": -0.1}, "spread_in_decades": 1.4}, {"celsius": 400, "log10_per_second": {"r²SCAN+rVV10": 1.4, "HSE06-D3(BJ)": 0.3, "rev-vdW-DF2": 0.3, "RPBE": -4.2, "ωB97M-V": 0.2}, "spread_in_decades": 1.2}]}, {"of": "From the adsorbed complex over saddle 2. The molecule can desorb instead, so this doesn't rank gases by how readily they react.", "rates": [{"celsius": 100, "log10_per_second": {"r²SCAN+rVV10": -1.3, "HSE06-D3(BJ)": -2.8, "rev-vdW-DF2": -1.5, "RPBE": -2.2, "ωB97M-V": -2.0}, "spread_in_decades": 1.5}, {"celsius": 200, "log10_per_second": {"r²SCAN+rVV10": 1.7, "HSE06-D3(BJ)": 0.5, "rev-vdW-DF2": 1.6, "RPBE": 1.0, "ωB97M-V": 1.1}, "spread_in_decades": 1.2}, {"celsius": 300, "log10_per_second": {"r²SCAN+rVV10": 3.7, "HSE06-D3(BJ)": 2.7, "rev-vdW-DF2": 3.6, "RPBE": 3.1, "ωB97M-V": 3.2}, "spread_in_decades": 1.0}, {"celsius": 400, "log10_per_second": {"r²SCAN+rVV10": 5.1, "HSE06-D3(BJ)": 4.2, "rev-vdW-DF2": 5.0, "RPBE": 4.6, "ωB97M-V": 4.7}, "spread_in_decades": 0.9}]}, {"of": "Backwards from the path's end over saddle 2. The molecule can desorb instead, so this doesn't rank gases by how readily they react.", "rates": [{"celsius": 100, "log10_per_second": {"r²SCAN+rVV10": -14.9, "HSE06-D3(BJ)": -14.6, "rev-vdW-DF2": -15.3, "RPBE": null, "ωB97M-V": -15.2}, "spread_in_decades": 0.7}, {"celsius": 200, "log10_per_second": {"r²SCAN+rVV10": -9.6, "HSE06-D3(BJ)": -9.4, "rev-vdW-DF2": null, "RPBE": null, "ωB97M-V": -9.8}}, {"celsius": 300, "log10_per_second": {"r²SCAN+rVV10": null, "HSE06-D3(BJ)": -5.9, "rev-vdW-DF2": null, "RPBE": null, "ωB97M-V": null}}]}]}, "states": {"about": "All of these are r²SCAN+rVV10's, unless a key names another method. An atom's number is its place in the cell, and a bonded neighbour is any atom within about 1.3 times the sum of the covalent radii, which at a saddle can be a mere contact. Energies count from the surface before the step, with any arriving gas far away. An imaginary wavenumber is from DFT's curvature along a direction that the optimiser's model gave, so its size is a lower limit. Stiff vibrations are the harmonic ones above 1300 cm⁻¹, of the atoms around the reacting bonds alone. A slab's gap and edges are those of the whole thin slab at its k-points, surface states and underside included, so they aren't the material's own. Where a molecule has no bound empty level, its LUMO is a state of its box. The dipole is the whole cell's, and is positive where its positive end is on top.", "in_order": [{"state": "the surface before the step", "is": "a minimum", "lengths_Å": {"H96–C113": 3.78, "O93–H96": 0.98, "Al108–C113": 2.0}, "bonded_neighbours_Å": {"O93": "H96 0.98, Al108 1.83, La74 2.61, La78 2.74", "H96": "O93 0.98", "Al108": "O86 1.77, O93 1.83, C109 1.99, C113 2.00", "C113": "H114 1.10, H115 1.10, H116 1.10, Al108 2.00"}, "bader_charges_e": {"O93": -1.46, "H96": 0.62, "Al108": 2.47, "C113": -0.69}, "gap_eV": {"r²SCAN+rVV10": 3.96, "HSE06-D3(BJ)": 4.64}, "band_edges_from_the_vacuum_eV": {"r²SCAN+rVV10": {"highest_filled": -5.17, "lowest_empty": -1.21}, "HSE06-D3(BJ)": {"highest_filled": -5.81, "lowest_empty": -1.16}}, "dipole_e_Å": 0.32}, {"state": "the arriving gas", "is": "a molecule of H₂O", "lengths_Å": {"O117–H118": 0.96}, "stiff_vibrations_per_cm": [1642, 3811, 3913], "bonded_neighbours_Å": {"O117": "H118 0.96, H119 0.96", "H118": "O117 0.96"}, "bader_charges_e": {"O117": -1.13, "H118": 0.57}, "homo_lumo_gap_eV": {"r²SCAN+rVV10": 7.22, "HSE06-D3(BJ)": 7.97}}, {"state": "the adsorbed complex", "is": "a minimum off the path, the lowest that was found with the gas whole, which may lie at another site", "energy_eV": -1.06, "lengths_Å": {"O117–H118": 0.98, "O117–La80": 2.62, "H119–O88": 1.56}, "bonded_neighbours_Å": {"La80": "8 O at 2.38 to 2.78", "O88": "H97 0.96, La74 2.53, La76 2.65", "O117": "H118 0.98, H119 1.01, La80 2.62", "H118": "O117 0.98", "H119": "O117 1.01"}, "bader_charges_e": {"La80": 2.15, "O88": -1.29, "O117": -1.3, "H118": 0.61, "H119": 0.63, "sum over the atoms from the gas": -0.05}, "gap_eV": {"r²SCAN+rVV10": 4.16, "HSE06-D3(BJ)": 4.86}, "dipole_e_Å": 0.21, "other_bonds_since_the_reactants": "La75–O101 and La80–O117 formed, and La80–O88 and La81–O102 parted"}, {"state": "the path's start", "is": "a minimum", "energy_eV": -0.65, "lengths_Å": {"Al108–O117": 4.32, "H118–O93": 1.82, "H96–C113": 3.28, "O117–H118": 0.98, "O93–H96": 0.96, "Al108–C113": 2.0}, "other_bonds_since_the_reactants": "La74–O117, La75–O101 and O89–Al108 formed, and La74–O88, La80–O89 and O93–Al108 parted"}, {"state": "saddle 1", "is": "a saddle", "energy_eV": -0.25, "lengths_Å": {"Al108–O117": 2.02, "H118–O93": 1.19, "H96–C113": 3.28, "O117–H118": 1.23, "O93–H96": 0.97, "Al108–C113": 2.01}, "angles_deg": {"H118–O117–Al108": 114, "C113–Al108–O117": 97, "O117–H118–O93": 169, "H96–O93–H118": 100, "O93–H96–C113": 120, "Al108–C113–H96": 79}, "imaginary_wavenumber_per_cm": 257, "bonded_neighbours_Å": {"O93": "H96 0.97, H118 1.19, La78 2.61, La74 2.74", "H96": "O93 0.97, La78 2.61", "Al108": "O86 1.80, O117 2.02, O89 2.11, C113 2.01, C109 2.01", "C113": "H115 1.10, H114 1.10, H116 1.10, Al108 2.01", "O117": "H119 0.96, H118 1.23, Al108 2.02", "H118": "O93 1.19, O117 1.23"}, "bader_charges_e": {"O93": -1.29, "H96": 0.56, "Al108": 2.49, "C113": -0.67, "O117": -1.33, "H118": 0.63}, "gap_eV": {"r²SCAN+rVV10": 4.0, "HSE06-D3(BJ)": 4.67}, "dipole_e_Å": 0.38, "other_bonds_since_the_reactants": "La75–O101 and O89–Al108 formed, and La80–O89 and O93–Al108 parted"}, {"state": "intermediate 1", "is": "a minimum", "energy_eV": -0.6, "lengths_Å": {"Al108–O117": 1.83, "H118–O93": 1.01, "H96–C113": 3.25, "O117–H118": 1.57, "O93–H96": 0.99, "Al108–C113": 2.0}, "other_bonds_since_the_reactants": "La75–O101 formed, and O93–Al108 parted"}, {"state": "saddle 2", "is": "a saddle", "energy_eV": 0.07, "lengths_Å": {"Al108–O117": 1.81, "H118–O93": 0.97, "H96–C113": 1.57, "O117–H118": 2.1, "O93–H96": 1.12, "Al108–C113": 2.37}, "angles_deg": {"H118–O117–Al108": 109, "C113–Al108–O117": 95, "O117–H118–O93": 112, "H96–O93–H118": 101, "O93–H96–C113": 169, "Al108–C113–H96": 74}, "imaginary_wavenumber_per_cm": 403, "bonded_neighbours_Å": {"O93": "H118 0.97, H96 1.12, La78 2.58, La74 2.73", "H96": "O93 1.12", "Al108": "O86 1.77, O117 1.81, O100 2.08, C109 1.99, C113 2.37", "C113": "H114 1.10, H115 1.10, H116 1.10, Al108 2.37", "O117": "H119 0.96, Al108 1.81, La74 2.77", "H118": "O93 0.97"}, "bader_charges_e": {"O93": -1.26, "H96": 0.54, "Al108": 2.5, "C113": -0.54, "O117": -1.4, "H118": 0.59}, "gap_eV": {"r²SCAN+rVV10": 3.84, "HSE06-D3(BJ)": 4.49}, "dipole_e_Å": 0.28, "other_bonds_since_the_reactants": "La74–O117, La75–O101 and O100–Al108 formed, and La74–O100 and O93–Al108 parted"}, {"state": "the path's end", "is": "a minimum", "energy_eV": -1.9, "lengths_Å": {"Al108–O117": 1.81, "H118–O93": 0.96, "H96–C113": 1.09, "O117–H118": 3.32, "O93–H96": 3.37, "Al108–C113": 4.75}, "bonded_neighbours_Å": {"O93": "H118 0.96, La78 2.50, La74 2.51", "H96": "C113 1.09", "Al108": "O86 1.77, O100 1.79, O117 1.81, C109 1.96", "C113": "H114 1.09, H115 1.09, H96 1.09, H116 1.09", "O117": "H119 0.96, Al108 1.81, La74 2.61, La79 2.73", "H118": "O93 0.96"}, "bader_charges_e": {"O93": -1.29, "H96": -0.01, "Al108": 2.51, "C113": 0.0, "O117": -1.44, "H118": 0.53}, "gap_eV": {"r²SCAN+rVV10": 4.06, "HSE06-D3(BJ)": 4.73}, "dipole_e_Å": 0.33, "other_bonds_since_the_reactants": "La74–O117, La75–O101, La79–O117 and O100–Al108 formed, and La74–O100, La79–O100 and O93–Al108 parted"}, {"state": "the surface after the step", "is": "a minimum", "lengths_Å": {"Al108–O117": 1.81, "H118–O93": 0.96, "O117–H118": 3.31}, "stiff_vibrations_per_cm": [1448, 1450, 3002, 3064, 3074, 3734, 3826], "bonded_neighbours_Å": {"O93": "H118 0.96, La78 2.49, La74 2.51", "Al108": "O86 1.77, O100 1.79, O117 1.81, C109 1.95", "O117": "H119 0.97, Al108 1.81, La74 2.61, La79 2.73", "H118": "O93 0.96"}, "bader_charges_e": {"O93": -1.29, "Al108": 2.51, "O117": -1.44, "H118": 0.53}, "gap_eV": {"r²SCAN+rVV10": 4.05, "HSE06-D3(BJ)": 4.74}, "band_edges_from_the_vacuum_eV": {"r²SCAN+rVV10": {"highest_filled": -5.26, "lowest_empty": -1.21}, "HSE06-D3(BJ)": {"highest_filled": -5.89, "lowest_empty": -1.15}}, "dipole_e_Å": 0.26, "other_bonds_since_the_reactants": "La74–O117, La75–O101, La79–O117 and O100–Al108 formed, and La74–O100, La79–O100 and O93–Al108 parted"}, {"state": "the leaving gas", "is": "a molecule of CH₄", "lengths_Å": {"H96–C113": 1.09}, "bonded_neighbours_Å": {"H96": "C113 1.09", "C113": "H116 1.09, H96 1.09, H115 1.09, H114 1.09"}, "bader_charges_e": {"H96": -0.01, "C113": 0.02}, "homo_lumo_gap_eV": {"r²SCAN+rVV10": 9.73, "HSE06-D3(BJ)": 10.18}}]}, "structures": {"about": "Positions in Å of the reacting groups and the atoms that hold them, with the vacuum along +z. The slab is periodic in its plane, so two bonded atoms may be printed a cell apart. The minima and saddles are r²SCAN+rVV10's.", "the path's start": "La74 2.24 8.13 15.93; La78 -0.08 11.00 15.81; La79 3.68 4.67 15.85; O86 4.23 9.44 16.81; O89 6.82 9.76 17.39; O93 1.26 9.97 17.54; H96 1.89 10.40 18.12; O100 4.07 6.61 17.14; Al108 5.20 9.71 18.26; C109 5.28 8.26 19.61; C113 4.83 11.50 19.06; H114 5.19 11.46 20.10; H115 5.36 12.32 18.58; H116 3.77 11.78 19.14; O117 1.52 7.44 18.37; H118 1.32 8.40 18.46; H119 0.61 7.06 18.19", "saddle 1": "La74 2.07 8.00 16.01; La78 -0.10 11.01 15.74; La79 3.71 4.64 15.79; O86 4.07 9.30 16.65; O89 6.56 9.79 17.29; O93 1.20 9.95 17.73; H96 1.57 10.84 17.75; O100 3.87 6.50 17.21; Al108 4.74 9.47 18.31; C109 5.68 8.12 19.47; C113 4.56 11.34 19.01; H114 4.81 11.28 20.08; H115 5.25 12.08 18.58; H116 3.54 11.77 18.99; O117 2.94 8.79 18.92; H118 1.99 9.39 18.41; H119 2.81 8.64 19.85", "saddle 2": "La74 1.93 8.04 15.84; La78 -0.02 11.05 15.72; La79 3.76 4.83 15.85; O86 4.02 9.11 16.67; O89 7.36 9.48 16.72; O93 1.16 9.88 17.70; H96 2.10 10.10 18.25; O100 4.55 6.67 17.57; Al108 3.96 8.51 18.34; C109 5.49 8.57 19.61; C113 3.26 10.61 19.18; H114 3.47 10.23 20.19; H115 4.18 11.14 18.88; H116 2.52 11.41 19.36; O117 2.35 7.71 18.55; H118 0.83 9.11 18.18; H119 2.48 6.77 18.68", "the path's end": "La74 1.93 8.05 15.71; La78 -0.03 10.97 15.77; La79 3.74 4.89 16.02; O86 4.00 9.00 16.90; O89 7.39 9.44 16.71; O93 0.97 9.51 17.52; H96 3.07 11.40 19.36; O100 5.26 6.65 17.74; Al108 4.03 7.85 18.25; C109 4.02 8.50 20.09; C113 2.60 11.96 20.17; H114 1.94 11.30 20.72; H115 3.38 12.32 20.84; H116 2.03 12.81 19.79; O117 2.72 6.69 17.80; H118 1.69 9.83 18.08; H119 1.82 6.61 18.16"}, "notes_on_the_results": {"doubts": ["The path's start lies 0.41 eV above the adsorbed complex. No path up to it was converged, so a higher saddle may lie there. Or a much easier way may start from that complex.", "In the adsorbed complex, from which the barrier counts, the gas is bonded to La80 and not to the reacting site. By the saddle that hold has given way to La74–O117, and the value includes that change."]}, "run_times": ["search for the lowest product with the learned potential PET-MAD and D3(BJ), 2 runs (119 to 121 atoms): 549 to 553 s each on 16 vCPUs (AMD EPYC).", "first guesses at the step's saddles with the learned potential PET-MAD and D3(BJ), 2 runs (119 to 121 atoms): 441 to 555 s each on 16 vCPUs (AMD EPYC).", "relaxations with a learned potential, and not DFT, 3 runs (114 to 119 atoms): 37 to 60 s each on one shared H100.", "checks of the proposed structures with the learned potential PET-MAD and D3(BJ), 3 runs (119 to 121 atoms): 87 to 635 s each on 8 vCPUs (AMD EPYC).", "r²SCAN+rVV10 relaxation in our DFT code, with the learned potential PET-MAD choosing the steps, 17 runs (108 to 119 atoms): 54 to 185 s each on 16 vCPUs (AMD EPYC, Intel Xeon).", "r²SCAN+rVV10 single point in our DFT code, with a search for lower electronic states, 22 runs (108 to 119 atoms): 67 to 266 s each on 16 vCPUs (AMD EPYC, Intel Xeon, Intel Xeon Platinum 8488C).", "r²SCAN+rVV10 relaxation of a molecule in our DFT code, with the learned potential PET-MAD choosing the steps, 4 runs (3 to 13 atoms): 12 to 27 s each on 8 vCPUs (AMD EPYC).", "r²SCAN+rVV10 single point of a molecule in our DFT code, with a search for lower electronic states, 4 runs (3 to 13 atoms): 15 to 34 s each on 8 vCPUs (AMD EPYC).", "search for the step's paths with the learned potential PET-MAD and D3(BJ) (119 atoms): 3,849 s on 16 vCPUs (Intel Xeon).", "searches for saddles and their ends with a learned potential, and not DFT, 3 runs (119 atoms): 35 to 474 s each on one shared H100.", "turning groups about their bonds, with no energies: 2 s on 4 vCPUs (AMD EPYC).", "r²SCAN+rVV10 search for saddles and their ends in our DFT code, with the learned potential PET-MAD choosing the steps (119 atoms): 2,286 s on 16 vCPUs (AMD EPYC).", "rev-vdW-DF2 single point in our DFT code, with a search for lower electronic states, 2 runs (114 to 116 atoms): 200 to 202 s each on 16 vCPUs (Intel Xeon).", "RPBE single point in our DFT code, with a search for lower electronic states, 2 runs (114 to 116 atoms): 67 to 93 s each on 16 vCPUs (AMD EPYC).", "HSE06-D3(BJ) single point in our DFT code, with a search for lower electronic states, 2 runs (114 to 116 atoms): 486 to 526 s each on 16 vCPUs (Intel Xeon).", "ωB97M-V single point in our DFT code, with a search for lower electronic states, 2 runs (114 to 116 atoms): 1,108 to 1,172 s each on 16 vCPUs (AMD EPYC).", "rev-vdW-DF2 single point of a molecule in our DFT code, with a search for lower electronic states, 2 runs (3 to 5 atoms): 11 to 15 s each on 8 vCPUs (AMD EPYC).", "RPBE single point of a molecule in our DFT code, with a search for lower electronic states, 2 runs (3 to 5 atoms): 6 to 7 s each on 8 vCPUs (AMD EPYC).", "HSE06-D3(BJ) single point of a molecule in our DFT code, with a search for lower electronic states, 2 runs (3 to 5 atoms): 12 to 13 s each on 8 vCPUs (AMD EPYC).", "ωB97M-V single point of a molecule in our DFT code, with a search for lower electronic states, 2 runs (3 to 5 atoms): 34 to 35 s each on 8 vCPUs (AMD EPYC).", "rev-vdW-DF2 single points on 5 structures in our DFT code, with a search for lower electronic states (119 atoms): 745 s on 16 vCPUs (Intel Xeon).", "RPBE single points on 5 structures in our DFT code, with a search for lower electronic states (119 atoms): 323 s on 16 vCPUs (Intel Xeon).", "HSE06-D3(BJ) single points on 5 structures in our DFT code, with a search for lower electronic states (119 atoms): 125 s on one H100.", "ωB97M-V single points on 5 structures in our DFT code, with a search for lower electronic states (119 atoms): 170 s on one H100.", "r²SCAN+rVV10 force constants by finite differences in our DFT code, 6 runs (114 to 119 atoms): 569 to 2,383 s each on 16 vCPUs (AMD EPYC, Intel Xeon).", "r²SCAN+rVV10 force constants by finite differences in our DFT code, 2 runs (3 to 5 atoms): 35 to 57 s each on 8 vCPUs (AMD EPYC)."]}